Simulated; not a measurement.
{"formula": "Ba2HgS3", "space_group": "Pnma", "property": "surface energy and band edges", "of": {"face": "(1 0 1)", "termination": "Ba, with S at 1.36 Å, S at 1.45 Å and S at 2.58 Å beneath it as cut"}, "method": {"name": "r²SCAN+rVV10 on a slab, with HSE06 for the band edges that are marked so", "program": "dft", "known_error": "In our tests on ten faces, ionisation energies were on average 0.4 eV off in HSE06 and 0.8 in r²SCAN, and up to 1.1 and 1.7 too low (MgO), and seven faces' affinities 0.3 and 0.4 eV off on average, and up to 0.9 and 1.2; the surface energy is untested."}, "notes": ["The band edges are the crystal's own, and leave out the face's states in the gap.", "The cut isn't flat, but goes round some atoms.", "The cut breaks 14.2 Ba–S (3.18 to 3.31 Å) bonds per nm², for the two new faces together.", "The slab is bare and stoichiometric. A learned potential (PET-OMat) chose its cut and starting positions, from which r²SCAN+rVV10 relaxed it, with its middle held. A reconstruction may have been missed.", "The values leave out spin–orbit coupling.", "The remaining notes are on the crystal's structure and ground state.", "The gap in r²SCAN+rVV10 is typically 20 to 30% too narrow, by our tests."], "structure": {"cell": {"a": 8.92, "b": 4.35, "c": 17.266}, "sites": [["Ba", "4c", 0.076, 0.25, 0.2149], ["Ba", "4c", 0.2411, 0.25, 0.9602], ["Hg", "4c", 0.1242, 0.25, 0.6329], ["S", "4c", 0.015, 0.25, 0.404], ["S", "4c", 0.189, 0.25, 0.7778], ["S", "4c", 0.3845, 0.25, 0.5717]], "relaxed_in": "r²SCAN+rVV10", "starting_structure": "a calculated one from the Materials Project", "slab": {"atoms": 72, "thickness_A": 23.8, "surface_cell": {"a": 4.35, "b": 19.43, "gamma": 90.0}}}, "values": {"surface_energy_J_per_m2": 0.66, "ionisation_energy_eV": 3.65, "electron_affinity_eV": 1.87, "ionisation_energy_hse06_eV": 3.96, "electron_affinity_hse06_eV": 1.6, "gap_at_face_eV": 1.41, "filled_surface_states_above_valence_top_eV": 0.22, "empty_surface_states_below_conduction_bottom_eV": 0.14, "tensile_surface_stress_averaged_over_directions_N_per_m": -0.2, "outer_atoms_move_out_from_slab_middle_A": {"Ba": -0.43}}, "ground_state": {"method": "r²SCAN+rVV10", "program": "dft", "energy_above_hull_meV_per_atom": 0, "magnetic_order": "none"}, "notes_on_the_results": {"notes": ["Another cut of this face gives 0.66 J/m²."]}, "run_times": {"this_property": ["The learned potential PET-OMat, first guess at the structure, which DFT may not use (24 atoms): 10 s on 4 vCPUs (AMD EPYC).", "The learned potential PET-OMat, screening and relaxations of candidate slabs, 3 runs (at most 128 atoms): from 1.9 min (1 face) to 8.0 min (14 faces) on 16 vCPUs (AMD EPYC), summing to 12 min.", "r²SCAN+rVV10 single point, 16 runs: from 12 s (24 atoms, 40 k-points) to 1.9 min (72 atoms, 10 k-points, cell with vacuum) on 16 vCPUs (Intel Xeon), summing to 10 min.", "r²SCAN+rVV10 single point, 3 runs (24 atoms): from 30 s to 51 s (both of those: 30 k-points) on 4 vCPUs (Intel Xeon), summing to 1.9 min.", "r²SCAN+rVV10 relaxation in a fixed cell, 10 runs (cell with vacuum): from 29 s (24 atoms, 8 k-points, 6 steps) to 2.0 min (48 atoms, 8 k-points, 5 steps) on 16 vCPUs (Intel Xeon), summing to 10 min.", "r²SCAN+rVV10 single point with band energies, 5 runs (cell with vacuum): from 99 s (72 atoms, 10 k-points, bands at 15 k-points) to 6.7 min (72 atoms, 10 k-points, bands at 21 k-points) on 16 vCPUs (Intel Xeon), summing to 17 min.", "r²SCAN+rVV10 single point with band energies, 2 runs (24 atoms, bands at 1 k-point): 16 s (18 k-points) and 51 s (24 k-points) on 4 vCPUs (Intel Xeon).", "HSE06 single point (24 atoms, 18 k-points): 25 s on 32 vCPUs (Intel Xeon).", "HSE06 single point, 5 runs (cell with vacuum): from 1.8 min (24 atoms, 6 k-points) to 3.0 min (48 atoms, 3 k-points) on 16 vCPUs (Intel Xeon), summing to 11 min.", "Together these used 17 vCPU-hours.", "These runs were for 5 cuts of its faces together."]}}